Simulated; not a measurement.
{"formula": "Rb3CeY2S6", "space_group": "C2/m", "property": "magnetic ordering temperature, exchange couplings and magnons", "method": {"name": "r²SCAN+rVV10 fit to collinear orders' energies, with a classical Monte Carlo", "program": "The DFT code and UppASD 6.0.2", "known_error": "Our tests had too few crystals with such spins to give its error."}, "notes": ["These values belong to the calculated collinear order, which may well not be the real one, and another order would have others.", "The couplings are from the energies of collinear orders, with the relaxed crystal held. 10 runs were made, in cells of up to 24 atoms. The k-meshes have 30 to 32 points.", "The Curie–Weiss temperature is much rougher than an ordering temperature, and can have the wrong sign where couplings compete.", "With the same couplings, quantum spins S would have mean-field and Curie–Weiss temperatures (S + 1)/S times as large as these classical ones.", "The remaining notes are on the crystal's structure and ground state.", "r²SCAN leaves the 4f electron of trivalent Ce at the Fermi level, which can make an insulator a metal. A partly filled 4f shell has several states in r²SCAN, and a calculation can end in one that is up to 0.1 eV per atom above the lowest.", "Beside the open 4f shell of trivalent Ce, Eu or Yb, the gap in r²SCAN+rVV10 usually opens at the 4f levels, and was 4 to 8 times too narrow in our tests on five oxides.", "r²SCAN+rVV10 can choose the wrong magnetic order, or give one to a crystal that really has none."], "caution": "Some of these results are doubtful; see the notes after them.", "values": {"curie_temperature_K": null}, "structure": {"cell": {"a": 7.125, "b": 12.339, "c": 7.967, "beta": 107.36}, "sites": [["Rb", "2a", 0, 0, 0], ["Rb", "4g", 0, 0.3354, 0], ["Ce", "2d", 0, 0.5, 0.5], ["Y", "4h", 0, 0.1669, 0.5], ["S", "4i", 0.2222, 0, 0.6951], ["S", "8j", 0.2369, 0.3286, 0.6959]], "relaxed_in": "r²SCAN+rVV10", "starting_structure": "a calculated one from the Alexandria database"}, "ground_state": {"method": "r²SCAN+rVV10", "program": "dft", "energy_above_hull_meV_per_atom": 4, "magnetic_order": "ferromagnetic", "kind_of_order_is_decided_in_this_method": false}, "notes_on_the_results": {"notes": ["Those differ slightly, which adds to the error of any difference between the runs, and can by itself fail a check.", "The fit is too poor for any of the figures below to be given as a value. Such a misfit comes from couplings of more than two spins, from orbitals that are filled differently in different orders, or from longer couplings than could be fitted.", "They are fitted to E = −Σ J e·e over pairs of unit vectors, so a positive J favours parallel spins. There are 4 couplings, out to 9.0 Å, which take in those of longer bonds. Of the couplings, 3 are too small to tell from none, and taken as none. The fit misses the energies by 0.18 meV per spin, where those energies span 0.52 meV per spin. The spins are Ce 1.0 μB, by the orders' net moments. Spin–orbit coupling is left out, and the functional describes the f moments of Ce badly, so what follows may be far from the truth.", "The chief couplings in meV, each with the first atom's number of such neighbours: Ce–Ce +0.15 (2 at 7.12 Å).", "All of one atom's couplings add up to: Ce +0.31 meV.", "In the model this order is stable against every small turn, so no spiral, canting or other order lies lower.", "In a classical Monte Carlo (UppASD) it orders at 0.04 K, against 1.2 K in mean field. Its couplings of over a twentieth of the strongest join the spins only into chains. The Monte Carlo's figure then rests on what little holds the order together, and on the shape of the sample that was simulated, so it isn't given as a value. Whether and where the real crystal orders would also depend on quantum fluctuations and on the anisotropy, which is left out. The Curie–Weiss temperature is +1.2 K for these classical spins.", "Magnons, by UppASD's linear spin-wave theory without anisotropy: their band is 1.2 meV wide, and some spins twist almost freely, at least in one direction, so no stiffness is given for the long waves.", "The remaining notes are on the crystal's structure and ground state.", "The magnetic order is undecided, since the lowest states are too close to rank with confidence. The spins lie 7.1 Å or more apart and hardly couple, so they would be paramagnetic at all but the lowest temperatures."]}, "run_times": {"this_property": ["r²SCAN+rVV10 single point, 3 runs (24 atoms, spin-polarised): from 48 s (32 k-points) to 61 s (30 k-points) on 16 vCPUs (Intel Xeon), summing to 2.7 min.", "r²SCAN+rVV10 single point, 7 runs (24 atoms, spin-polarised): from 26 s to 68 s (both of those: 32 k-points) on 16 vCPUs, summing to 4.2 min.", "UppASD, classical Heisenberg Monte Carlo temperature scan with the model's ground state and spin waves (1 spin and 1 coupling per cell, supercells of some thousands of spins): 22 s on 16 vCPUs (AMD EPYC).", "Together these used 1.9 vCPU-hours."]}}